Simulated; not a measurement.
{"material": "amorphous La₀.₉Tm₀.₁O₁.₅ on 4H-SiC", "family": "amorphous insulators on GaN and silicon carbide", "design": {"channel": "4H-SiC", "host": "La", "guest": "Tm", "share": 0.1, "nitrogen": 0}, "what": "one periodic stack of partly crystallised La₀.₉Tm₀.₁O₁.₅ and 4H-SiC(0001), with two interfaces", "formula": "La31Tm3C120H24O63Si120", "method": "Quenched from the melt with the learned potential PET-MAD, and partly relaxed in r²SCAN (our DFT code) with the channel's inner planes held. The barriers use this stack's line-up, HSE06 edges for the channel, and dielectric-dependent PBE0 edges for the vibrating glass. The channel is two mirrored halves, whose backs are capped with hydrogen and face each other across a gap.", "check_against_measurements": {"summary": "Barriers for holes were compared with 18 photoemission values from three groups, mostly of simple oxides on GaN. A change of insulator within one group's values was 0.63 eV off, against 1.03 eV for predicting no change, but among the metal oxides alone it was hardly better than predicting no change. Barriers for electrons failed the same check (1.6 eV off, no better than no change), and oxynitrides, the interface's own dipole and the other properties are unchecked.", "properties": {"barrier for holes": {"bar": "missed, with an error in a change of 0.63 eV, where 0.5 was allowed and predicting no change gives 1.03", "least_change_taken_as_resolved": "0.65 eV"}}, "failed": {"barrier for electrons": "an error in a change of 1.63 eV, against a bar of 0.50 and 1.60 for predicting no change"}}, "known_limit": "Against 12 measured cases on GaN and SiC, ten of this method's conduction edges were within about 0.8 eV, as often high as low. MgO's was about 3 eV too low, and that of an oxide of Al and Ti 1.5 eV too high. So a change in the barrier for electrons between insulators was no better than predicting none. Where our DFT code holds a lanthanide's 4f shell in the core, it uses pslibrary's PAW files with an added f projector. That projector was set by agreement with VASP, so a repeat in VASP isn't wholly independent.", "caveats": ["The learned potential treated Tm as Lu. DFT has Tm with its 4f shell in the core, so the edges leave out any 4f levels.", "By our own rule, a cell is partly crystallised if its cations' strongest Bragg peak is over half a perfect crystal's. Glassy ones have 0.15 to 0.4 of it, and some lie between.", "The hybrid's gaps of these glasses can miss those of real films by about 2 eV either way. Silica's is 9.9 eV against a measured 8.9 (Afanas'ev and Stesmans, 2000), and MgO's barriers on GaN are 2.3 eV for holes and 0.1 for electrons, against a measured 1.2 and 2.8 (Supardan and colleagues, 2019)."], "caution": "Some of these results are doubtful; see the notes after them.", "quench_ps": 13.8, "partly_crystallised": true, "strongest_bragg_peak_of_the_cations": 0.508, "barriers_ev": {"electrons": -0.287, "holes": 2.235}, "r2scan_gap_at_one_k_point_ev": 0.844, "largest_force_left_ev_angstrom": 0.194, "structure_from_learned_potential": {"lattice_angstrom": [[9.228, 5.328, 0.0], [-9.228, 5.328, 0.0], [0.0, 0.0, 46.349]], "sites_fractional": [["Si", 0.0016, 0.5007, 0.5908], ["Si", 0.1674, 0.8323, 0.5909], ["Si", 0.9979, 0.0006, 0.5924], ["Si", 0.1654, 0.3349, 0.5858], ["Si", 0.3316, 0.6641, 0.5921], ["Si", 0.3294, 0.1644, 0.5908], ["Si", 0.4942, 0.4927, 0.5915], ["Si", 0.6635, 0.829, 0.5923], ["Si", 0.4977, 0.997, 0.5935], ["Si", 0.6675, 0.3315, 0.5917], ["Si", 0.8305, 0.6637, 0.5929], ["Si", 0.8339, 0.1675, 0.592], ["C", 0.1673, 0.6664, 0.5772], ["C", 0.3335, 0.9994, 0.5778], ["C", 0.1634, 0.1645, 0.5768], ["C", 0.3338, 0.5009, 0.5766], ["C", 0.4985, 0.8319, 0.5784], ["C", 0.4988, 0.3298, 0.5776], ["C", 0.6635, 0.6621, 0.5785], ["C", 0.8315, 0.9984, 0.5785], ["C", 0.6652, 0.1633, 0.5785], ["C", 0.8331, 0.4998, 0.578], ["C", 0.9981, 0.8329, 0.5788], ["C", 0.997, 0.3326, 0.5764], ["Si", 0.167, 0.6669, 0.537], ["Si", 0.334, 0.9999, 0.5372], ["Si", 0.1658, 0.166, 0.5364], ["Si", 0.3337, 0.5006, 0.5363], ["Si", 0.4998, 0.8335, 0.5376], ["Si", 0.5002, 0.3328, 0.5371], ["Si", 0.6662, 0.6658, 0.5376], ["Si", 0.8327, 0.9995, 0.5375], ["Si", 0.666, 0.1655, 0.5376], ["Si", 0.8331, 0.5003, 0.5373], ["Si", 0.9992, 0.8331, 0.5376], ["Si", 0.9992, 0.3331, 0.5362], ["C", 0.1667, 0.5, 0.5235], ["C", 0.3333, 0.8333, 0.5235], ["C", 0.1667, 1.0, 0.5235], ["C", 0.3333, 0.3333, 0.5235], ["C", 0.5, 0.6667, 0.5235], ["C", 0.5, 0.1667, 0.5235], ["C", 0.6667, 0.5, 0.5235], ["C", 0.8333, 0.8333, 0.5235], ["C", 0.6667, 1.0, 0.5235], ["C", 0.8333, 0.3333, 0.5235], ["C", 0.0, 0.6667, 0.5235], ["C", 0.0, 0.1667, 0.5235], ["Si", 0.1667, 0.5, 0.4826], ["Si", 0.3333, 0.8333, 0.4826], ["Si", 0.1667, 1.0, 0.4826], ["Si", 0.3333, 0.3333, 0.4826], ["Si", 0.5, 0.6667, 0.4826], ["Si", 0.5, 0.1667, 0.4826], ["Si", 0.6667, 0.5, 0.4826], ["Si", 0.8333, 0.8333, 0.4826], ["Si", 0.6667, 1.0, 0.4826], ["Si", 0.8333, 0.3333, 0.4826], ["Si", 0.0, 0.6667, 0.4826], ["Si", 0.0, 0.1667, 0.4826], ["C", 0.1667, 0.6667, 0.469], ["C", 0.3333, 0.0, 0.469], ["C", 0.1667, 0.1667, 0.469], ["C", 0.3333, 0.5, 0.469], ["C", 0.5, 0.8333, 0.469], ["C", 0.5, 0.3333, 0.469], ["C", 0.6667, 0.6667, 0.469], ["C", 0.8333, 0.0, 0.469], ["C", 0.6667, 0.1667, 0.469], ["C", 0.8333, 0.5, 0.469], ["C", 0.0, 0.8333, 0.469], ["C", 0.0, 0.3333, 0.469], ["Si", 0.1667, 0.6667, 0.4283], ["Si", 0.3333, 0.0, 0.4283], ["Si", 0.1667, 0.1667, 0.4283], ["Si", 0.3333, 0.5, 0.4283], ["Si", 0.5, 0.8333, 0.4283], ["Si", 0.5, 0.3333, 0.4283], ["Si", 0.6667, 0.6667, 0.4283], ["Si", 0.8333, 0.0, 0.4283], ["Si", 0.6667, 0.1667, 0.4283], ["Si", 0.8333, 0.5, 0.4283], ["Si", 0.0, 0.8333, 0.4283], ["Si", 0.0, 0.3333, 0.4283], ["C", 1.0, 0.5, 0.4148], ["C", 0.1667, 0.8333, 0.4148], ["C", 0.0, 0.0, 0.4148], ["C", 0.1667, 0.3333, 0.4148], ["C", 0.3333, 0.6667, 0.4148], ["C", 0.3333, 0.1667, 0.4148], ["C", 0.5, 0.5, 0.4148], ["C", 0.6667, 0.8333, 0.4148], ["C", 0.5, 1.0, 0.4148], ["C", 0.6667, 0.3333, 0.4148], ["C", 0.8333, 0.6667, 0.4148], ["C", 0.8333, 0.1667, 0.4148], ["Si", 1.0, 0.5, 0.374], ["Si", 0.1667, 0.8333, 0.374], ["Si", 0.0, 0.0, 0.374], ["Si", 0.1667, 0.3333, 0.374], ["Si", 0.3333, 0.6667, 0.374], ["Si", 0.3333, 0.1667, 0.374], ["Si", 0.5, 0.5, 0.374], ["Si", 0.6667, 0.8333, 0.374], ["Si", 0.5, 1.0, 0.374], ["Si", 0.6667, 0.3333, 0.374], ["Si", 0.8333, 0.6667, 0.374], ["Si", 0.8333, 0.1667, 0.374], ["C", 0.1667, 0.6667, 0.3604], ["C", 0.3333, 0.0, 0.3604], ["C", 0.1667, 0.1667, 0.3604], ["C", 0.3333, 0.5, 0.3604], ["C", 0.5, 0.8333, 0.3604], ["C", 0.5, 0.3333, 0.3604], ["C", 0.6667, 0.6667, 0.3604], ["C", 0.8333, 0.0, 0.3604], ["C", 0.6667, 0.1667, 0.3604], ["C", 0.8333, 0.5, 0.3604], ["C", 0.0, 0.8333, 0.3604], ["C", 0.0, 0.3333, 0.3604], ["H", 0.1667, 0.6667, 0.3373], ["H", 0.3333, 0.0, 0.3373], ["H", 0.1667, 0.1667, 0.3373], ["H", 0.3333, 0.5, 0.3373], ["H", 0.5, 0.8333, 0.3373], ["H", 0.5, 0.3333, 0.3373], ["H", 0.6667, 0.6667, 0.3373], ["H", 0.8333, 0.0, 0.3373], ["H", 0.6667, 0.1667, 0.3373], ["H", 0.8333, 0.5, 0.3373], ["H", 0.0, 0.8333, 0.3373], ["H", 0.0, 0.3333, 0.3373], ["Si", 0.0038, 0.5081, 0.0013], ["Si", 0.1623, 0.8351, 0.9998], ["Si", 1.0, 0.0019, 0.9993], ["Si", 0.167, 0.3397, 0.9993], ["Si", 0.3307, 0.6731, 0.9995], ["Si", 0.3344, 0.1687, 0.9985], ["Si", 0.4996, 0.4993, 0.999], ["Si", 0.6626, 0.8283, 0.9987], ["Si", 0.5054, 0.0034, 0.9991], ["Si", 0.6725, 0.3352, 0.9997], ["Si", 0.8283, 0.6617, 1.0], ["Si", 0.8371, 0.1711, 0.9996], ["C", 0.1682, 0.6732, 0.0143], ["C", 0.3345, 0.0017, 0.0121], ["C", 0.1676, 0.1699, 0.0124], ["C", 0.3346, 0.5048, 0.0125], ["C", 0.5009, 0.8353, 0.0131], ["C", 0.5019, 0.3338, 0.0124], ["C", 0.6641, 0.6652, 0.0133], ["C", 0.8312, 0.9993, 0.012], ["C", 0.6696, 0.1686, 0.0133], ["C", 0.8339, 0.5006, 0.0143], ["C", 0.996, 0.8334, 0.0132], ["C", 0.0012, 0.3373, 0.0136], ["Si", 0.1672, 0.6681, 0.0547], ["Si", 0.3336, 0.0003, 0.0537], ["Si", 0.167, 0.1672, 0.0538], ["Si", 0.3337, 0.501, 0.0538], ["Si", 0.5002, 0.8336, 0.054], ["Si", 0.5003, 0.3334, 0.0538], ["Si", 0.6659, 0.6664, 0.0541], ["Si", 0.8327, 0.9996, 0.0537], ["Si", 0.6672, 0.167, 0.0542], ["Si", 0.8331, 0.4999, 0.0546], ["Si", 0.9992, 0.8333, 0.0541], ["Si", 0.0001, 0.3338, 0.0543], ["C", 0.1667, 0.5, 0.0678], ["C", 0.3333, 0.8333, 0.0678], ["C", 0.1667, 1.0, 0.0678], ["C", 0.3333, 0.3333, 0.0678], ["C", 0.5, 0.6667, 0.0678], ["C", 0.5, 0.1667, 0.0678], ["C", 0.6667, 0.5, 0.0678], ["C", 0.8333, 0.8333, 0.0678], ["C", 0.6667, 1.0, 0.0678], ["C", 0.8333, 0.3333, 0.0678], ["C", 0.0, 0.6667, 0.0678], ["C", 0.0, 0.1667, 0.0678], ["Si", 0.1667, 0.5, 0.1086], ["Si", 0.3333, 0.8333, 0.1086], ["Si", 0.1667, 1.0, 0.1086], ["Si", 0.3333, 0.3333, 0.1086], ["Si", 0.5, 0.6667, 0.1086], ["Si", 0.5, 0.1667, 0.1086], ["Si", 0.6667, 0.5, 0.1086], ["Si", 0.8333, 0.8333, 0.1086], ["Si", 0.6667, 1.0, 0.1086], ["Si", 0.8333, 0.3333, 0.1086], ["Si", 0.0, 0.6667, 0.1086], ["Si", 0.0, 0.1667, 0.1086], ["C", 0.1667, 0.6667, 0.1223], ["C", 0.3333, 0.0, 0.1223], ["C", 0.1667, 0.1667, 0.1223], ["C", 0.3333, 0.5, 0.1223], ["C", 0.5, 0.8333, 0.1223], ["C", 0.5, 0.3333, 0.1223], ["C", 0.6667, 0.6667, 0.1223], ["C", 0.8333, 0.0, 0.1223], ["C", 0.6667, 0.1667, 0.1223], ["C", 0.8333, 0.5, 0.1223], ["C", 0.0, 0.8333, 0.1223], ["C", 0.0, 0.3333, 0.1223], ["Si", 0.1667, 0.6667, 0.163], ["Si", 0.3333, 0.0, 0.163], ["Si", 0.1667, 0.1667, 0.163], ["Si", 0.3333, 0.5, 0.163], ["Si", 0.5, 0.8333, 0.163], ["Si", 0.5, 0.3333, 0.163], ["Si", 0.6667, 0.6667, 0.163], ["Si", 0.8333, 0.0, 0.163], ["Si", 0.6667, 0.1667, 0.163], ["Si", 0.8333, 0.5, 0.163], ["Si", 0.0, 0.8333, 0.163], ["Si", 0.0, 0.3333, 0.163], ["C", 1.0, 0.5, 0.1764], ["C", 0.1667, 0.8333, 0.1764], ["C", 0.0, 0.0, 0.1764], ["C", 0.1667, 0.3333, 0.1764], ["C", 0.3333, 0.6667, 0.1764], ["C", 0.3333, 0.1667, 0.1764], ["C", 0.5, 0.5, 0.1764], ["C", 0.6667, 0.8333, 0.1764], ["C", 0.5, 1.0, 0.1764], ["C", 0.6667, 0.3333, 0.1764], ["C", 0.8333, 0.6667, 0.1764], ["C", 0.8333, 0.1667, 0.1764], ["Si", 1.0, 0.5, 0.2173], ["Si", 0.1667, 0.8333, 0.2173], ["Si", 0.0, 0.0, 0.2173], ["Si", 0.1667, 0.3333, 0.2173], ["Si", 0.3333, 0.6667, 0.2173], ["Si", 0.3333, 0.1667, 0.2173], ["Si", 0.5, 0.5, 0.2173], ["Si", 0.6667, 0.8333, 0.2173], ["Si", 0.5, 1.0, 0.2173], ["Si", 0.6667, 0.3333, 0.2173], ["Si", 0.8333, 0.6667, 0.2173], ["Si", 0.8333, 0.1667, 0.2173], ["C", 0.1667, 0.6667, 0.2309], ["C", 0.3333, 0.0, 0.2309], ["C", 0.1667, 0.1667, 0.2309], ["C", 0.3333, 0.5, 0.2309], ["C", 0.5, 0.8333, 0.2309], ["C", 0.5, 0.3333, 0.2309], ["C", 0.6667, 0.6667, 0.2309], ["C", 0.8333, 0.0, 0.2309], ["C", 0.6667, 0.1667, 0.2309], ["C", 0.8333, 0.5, 0.2309], ["C", 0.0, 0.8333, 0.2309], ["C", 0.0, 0.3333, 0.2309], ["H", 0.1667, 0.6667, 0.254], ["H", 0.3333, 0.0, 0.254], ["H", 0.1667, 0.1667, 0.254], ["H", 0.3333, 0.5, 0.254], ["H", 0.5, 0.8333, 0.254], ["H", 0.5, 0.3333, 0.254], ["H", 0.6667, 0.6667, 0.254], ["H", 0.8333, 0.0, 0.254], ["H", 0.6667, 0.1667, 0.254], ["H", 0.8333, 0.5, 0.254], ["H", 0.0, 0.8333, 0.254], ["H", 0.0, 0.3333, 0.254], ["La", 0.6033, 0.6202, 0.6628], ["O", 0.5529, 0.5861, 0.7181], ["O", 0.1487, 0.8376, 0.9642], ["O", 0.498, 0.9298, 0.7995], ["Tm", 0.4421, 0.6297, 0.9378], ["La", 0.3242, 0.5465, 0.7322], ["O", 0.0076, 0.4926, 0.6252], ["O", 0.9855, 0.2412, 0.6842], ["La", 0.2153, 0.4638, 0.8678], ["La", 0.2326, 0.1085, 0.7222], ["O", 0.4969, 0.4931, 0.963], ["La", 0.5049, 0.9722, 0.7216], ["La", 0.8643, 0.4038, 0.663], ["O", 0.0371, 0.5001, 0.8331], ["O", 0.6634, 0.8238, 0.6272], ["O", 0.519, 0.007, 0.9637], ["O", 0.3351, 0.1468, 0.9053], ["O", 0.2993, 0.964, 0.6878], ["La", 0.0035, 0.685, 0.8595], ["O", 0.8229, 0.621, 0.8205], ["La", 0.2857, 0.711, 0.7991], ["La", 0.224, 0.2894, 0.7943], ["O", 0.8136, 0.6445, 0.9651], ["O", 0.3197, 0.7569, 0.744], ["La", 0.8912, 0.4869, 0.7899], ["La", 0.7457, 0.0261, 0.793], ["O", 0.1243, 0.8322, 0.8998], ["La", 0.5279, 0.3293, 0.9313], ["O", 0.6722, 0.3287, 0.6265], ["O", 0.3246, 0.6862, 0.964], ["O", 0.311, 0.2619, 0.6826], ["O", 0.0078, 0.0169, 0.6279], ["La", 0.7113, 0.0016, 0.9307], ["O", 0.1652, 0.3494, 0.9641], ["O", 0.2482, 0.0866, 0.8005], ["La", 0.0805, 0.7009, 0.7304], ["O", 0.6629, 0.1747, 0.9066], ["Tm", 0.3104, 0.7935, 0.6571], ["La", 0.6119, 0.4084, 0.7305], ["La", 0.2713, 0.0627, 0.859], ["O", 0.4238, 0.6545, 0.8399], ["O", 0.1787, 0.2486, 0.8481], ["La", 0.4801, 0.1959, 0.6603], ["O", 0.8297, 0.665, 0.6284], ["O", 0.7461, 0.2391, 0.776], ["O", 0.3101, 0.1643, 0.6254], ["La", 0.0106, 0.8297, 0.6595], ["O", 0.7613, 0.0535, 0.8462], ["O", 0.4883, 0.8135, 0.6838], ["O", 0.3614, 0.547, 0.7806], ["O", 0.0141, 0.5283, 0.9666], ["La", 0.9479, 0.2333, 0.7347], ["Tm", 0.9576, 0.0838, 0.8646], ["O", 0.0022, 0.0051, 0.9636], ["O", 0.9901, 0.119, 0.7828], ["La", 0.9006, 0.3828, 0.9329], ["O", 0.4707, 0.4736, 0.6261], ["O", 0.7334, 0.9954, 0.7365], ["O", 0.8442, 0.4959, 0.8919], ["O", 0.8504, 0.1806, 0.6269], ["O", 0.8451, 0.179, 0.9639], ["La", 0.9452, 0.8066, 0.933], ["La", 0.5903, 0.5999, 0.8098], ["O", 0.5233, 0.1488, 0.8449], ["O", 0.6856, 0.3359, 0.9641], ["O", 0.2654, 0.8353, 0.8456], ["La", 0.7327, 0.0059, 0.663], ["O", 0.0727, 0.6582, 0.6798], ["O", 0.087, 0.7288, 0.7835], ["O", 0.0481, 0.4727, 0.7464], ["La", 0.3278, 0.914, 0.9317], ["La", 0.4977, 0.8896, 0.8578], ["O", 0.8259, 0.5842, 0.7466], ["O", 0.743, 0.8032, 0.7845], ["O", 0.671, 0.4464, 0.6818], ["O", 0.449, 0.1504, 0.7406], ["O", 0.5214, 0.3893, 0.7855], ["La", 0.4914, 0.1544, 0.7934], ["O", 0.9169, 0.9927, 0.9059], ["O", 0.489, 0.9909, 0.629], ["O", 0.48, 0.8128, 0.9075], ["La", 0.1543, 0.1993, 0.9308], ["O", 0.3332, 0.449, 0.9081], ["O", 0.2, 0.2952, 0.7419], ["La", 0.1542, 0.259, 0.6494], ["O", 0.337, 0.172, 0.9625], ["O", 0.8107, 0.8331, 0.682], ["La", 0.773, 0.7982, 0.7325], ["O", 0.6476, 0.81, 0.9627], ["O", 0.015, 0.9281, 0.846], ["La", 0.7649, 0.2808, 0.8646], ["O", 0.6608, 0.1599, 0.6864], ["O", 0.986, 0.2845, 0.8885], ["O", 0.0271, 0.8973, 0.736], ["O", 0.3274, 0.6542, 0.6268], ["La", 0.0015, 0.8838, 0.7956], ["O", 0.1728, 0.832, 0.6259]]}, "structure_after_r2scan": {"lattice_angstrom": [[9.228, 5.328, 0.0], [-9.228, 5.328, 0.0], [0.0, 0.0, 46.349]], "sites_fractional": [["Si", 0.0037, 0.5021, 0.5907], ["Si", 0.1687, 0.8319, 0.591], ["Si", 0.9967, 0.9995, 0.593], ["Si", 0.1649, 0.3336, 0.5806], ["Si", 0.3313, 0.6633, 0.5922], ["Si", 0.3327, 0.1637, 0.5909], ["Si", 0.495, 0.4913, 0.5921], ["Si", 0.6639, 0.8282, 0.5928], ["Si", 0.4982, 0.9962, 0.5934], ["Si", 0.669, 0.3315, 0.5915], ["Si", 0.8313, 0.6627, 0.5933], ["Si", 0.8333, 0.1663, 0.592], ["C", 0.1683, 0.6665, 0.5771], ["C", 0.334, 0.9989, 0.5778], ["C", 0.1645, 0.1645, 0.5776], ["C", 0.3338, 0.4994, 0.5769], ["C", 0.4989, 0.8306, 0.5787], ["C", 0.5, 0.3298, 0.5778], ["C", 0.6637, 0.6613, 0.5791], ["C", 0.8315, 0.9979, 0.5788], ["C", 0.6657, 0.1631, 0.5785], ["C", 0.8345, 0.4997, 0.5781], ["C", 0.9989, 0.8329, 0.5793], ["C", 0.9974, 0.3321, 0.5765], ["Si", 0.1672, 0.6674, 0.537], ["Si", 0.3345, 0.9999, 0.5373], ["Si", 0.166, 0.1651, 0.5359], ["Si", 0.3346, 0.5013, 0.5358], ["Si", 0.4997, 0.8335, 0.5378], ["Si", 0.5009, 0.3327, 0.5372], ["Si", 0.6664, 0.6653, 0.5379], ["Si", 0.8321, 0.9988, 0.5377], ["Si", 0.6657, 0.1649, 0.5376], ["Si", 0.8335, 0.5007, 0.5374], ["Si", 0.9988, 0.8327, 0.5379], ["Si", 0.9983, 0.333, 0.5356], ["C", 0.1667, 0.5, 0.5235], ["C", 0.3333, 0.8333, 0.5235], ["C", 0.1667, 1.0, 0.5235], ["C", 0.3333, 0.3333, 0.5235], ["C", 0.5, 0.6667, 0.5235], ["C", 0.5, 0.1667, 0.5235], ["C", 0.6667, 0.5, 0.5235], ["C", 0.8333, 0.8333, 0.5235], ["C", 0.6667, 1.0, 0.5235], ["C", 0.8333, 0.3333, 0.5235], ["C", 0.0, 0.6667, 0.5235], ["C", 0.0, 0.1667, 0.5235], ["Si", 0.1667, 0.5, 0.4826], ["Si", 0.3333, 0.8333, 0.4826], ["Si", 0.1667, 1.0, 0.4826], ["Si", 0.3333, 0.3333, 0.4826], ["Si", 0.5, 0.6667, 0.4826], ["Si", 0.5, 0.1667, 0.4826], ["Si", 0.6667, 0.5, 0.4826], ["Si", 0.8333, 0.8333, 0.4826], ["Si", 0.6667, 1.0, 0.4826], ["Si", 0.8333, 0.3333, 0.4826], ["Si", 0.0, 0.6667, 0.4826], ["Si", 0.0, 0.1667, 0.4826], ["C", 0.1667, 0.6667, 0.469], ["C", 0.3333, 0.0, 0.469], ["C", 0.1667, 0.1667, 0.469], ["C", 0.3333, 0.5, 0.469], ["C", 0.5, 0.8333, 0.469], ["C", 0.5, 0.3333, 0.469], ["C", 0.6667, 0.6667, 0.469], ["C", 0.8333, 0.0, 0.469], ["C", 0.6667, 0.1667, 0.469], ["C", 0.8333, 0.5, 0.469], ["C", 0.0, 0.8333, 0.469], ["C", 0.0, 0.3333, 0.469], ["Si", 0.1667, 0.6667, 0.4283], ["Si", 0.3333, 0.0, 0.4283], ["Si", 0.1667, 0.1667, 0.4283], ["Si", 0.3333, 0.5, 0.4283], ["Si", 0.5, 0.8333, 0.4283], ["Si", 0.5, 0.3333, 0.4283], ["Si", 0.6667, 0.6667, 0.4283], ["Si", 0.8333, 0.0, 0.4283], ["Si", 0.6667, 0.1667, 0.4283], ["Si", 0.8333, 0.5, 0.4283], ["Si", 0.0, 0.8333, 0.4283], ["Si", 0.0, 0.3333, 0.4283], ["C", 1.0, 0.5, 0.4148], ["C", 0.1667, 0.8333, 0.4148], ["C", 0.0, 0.0, 0.4148], ["C", 0.1667, 0.3333, 0.4148], ["C", 0.3333, 0.6667, 0.4148], ["C", 0.3333, 0.1667, 0.4148], ["C", 0.5, 0.5, 0.4148], ["C", 0.6667, 0.8333, 0.4148], ["C", 0.5, 1.0, 0.4148], ["C", 0.6667, 0.3333, 0.4148], ["C", 0.8333, 0.6667, 0.4148], ["C", 0.8333, 0.1667, 0.4148], ["Si", 1.0, 0.5, 0.374], ["Si", 0.1667, 0.8333, 0.374], ["Si", 0.0, 0.0, 0.374], ["Si", 0.1667, 0.3333, 0.374], ["Si", 0.3333, 0.6667, 0.374], ["Si", 0.3333, 0.1667, 0.374], ["Si", 0.5, 0.5, 0.374], ["Si", 0.6667, 0.8333, 0.374], ["Si", 0.5, 1.0, 0.374], ["Si", 0.6667, 0.3333, 0.374], ["Si", 0.8333, 0.6667, 0.374], ["Si", 0.8333, 0.1667, 0.374], ["C", 0.1667, 0.6667, 0.3604], ["C", 0.3333, 0.0, 0.3604], ["C", 0.1667, 0.1667, 0.3604], ["C", 0.3333, 0.5, 0.3604], ["C", 0.5, 0.8333, 0.3604], ["C", 0.5, 0.3333, 0.3604], ["C", 0.6667, 0.6667, 0.3604], ["C", 0.8333, 0.0, 0.3604], ["C", 0.6667, 0.1667, 0.3604], ["C", 0.8333, 0.5, 0.3604], ["C", 0.0, 0.8333, 0.3604], ["C", 0.0, 0.3333, 0.3604], ["H", 0.1667, 0.6667, 0.3373], ["H", 0.3333, 0.0, 0.3373], ["H", 0.1667, 0.1667, 0.3373], ["H", 0.3333, 0.5, 0.3373], ["H", 0.5, 0.8333, 0.3373], ["H", 0.5, 0.3333, 0.3373], ["H", 0.6667, 0.6667, 0.3373], ["H", 0.8333, 0.0, 0.3373], ["H", 0.6667, 0.1667, 0.3373], ["H", 0.8333, 0.5, 0.3373], ["H", 0.0, 0.8333, 0.3373], ["H", 0.0, 0.3333, 0.3373], ["Si", 0.003, 0.5076, 0.0019], ["Si", 0.165, 0.8368, 0.0003], ["Si", 0.9984, 0.0004, 0.9999], ["Si", 0.169, 0.3411, 0.9994], ["Si", 0.3303, 0.6723, 0.0004], ["Si", 0.333, 0.1687, 0.9997], ["Si", 0.5029, 0.4971, 0.0004], ["Si", 0.6603, 0.8255, 0.9997], ["Si", 0.503, 0.0022, 0.9987], ["Si", 0.6718, 0.3346, 0.9992], ["Si", 0.83, 0.6634, 0.0007], ["Si", 0.8369, 0.1713, 0.9992], ["C", 0.1677, 0.6725, 0.0148], ["C", 0.335, 0.0025, 0.0127], ["C", 0.166, 0.1699, 0.0128], ["C", 0.3367, 0.5048, 0.0128], ["C", 0.4998, 0.8353, 0.0134], ["C", 0.5023, 0.3318, 0.0133], ["C", 0.6655, 0.6649, 0.0142], ["C", 0.8299, 0.9989, 0.0121], ["C", 0.669, 0.1678, 0.0128], ["C", 0.833, 0.5, 0.0143], ["C", 0.9977, 0.8339, 0.0136], ["C", 0.0017, 0.3371, 0.0135], ["Si", 0.1671, 0.668, 0.0548], ["Si", 0.3339, 0.0005, 0.0538], ["Si", 0.1665, 0.1672, 0.0539], ["Si", 0.334, 0.501, 0.0539], ["Si", 0.5, 0.8338, 0.0541], ["Si", 0.5007, 0.3328, 0.0541], ["Si", 0.6662, 0.6663, 0.0545], ["Si", 0.8322, 0.9995, 0.0537], ["Si", 0.667, 0.1668, 0.0538], ["Si", 0.8327, 0.4995, 0.0546], ["Si", 0.9995, 0.8333, 0.0543], ["Si", 0.0001, 0.3336, 0.0542], ["C", 0.1667, 0.5, 0.0678], ["C", 0.3333, 0.8333, 0.0678], ["C", 0.1667, 1.0, 0.0678], ["C", 0.3333, 0.3333, 0.0678], ["C", 0.5, 0.6667, 0.0678], ["C", 0.5, 0.1667, 0.0678], ["C", 0.6667, 0.5, 0.0678], ["C", 0.8333, 0.8333, 0.0678], ["C", 0.6667, 1.0, 0.0678], ["C", 0.8333, 0.3333, 0.0678], ["C", 0.0, 0.6667, 0.0678], ["C", 0.0, 0.1667, 0.0678], ["Si", 0.1667, 0.5, 0.1086], ["Si", 0.3333, 0.8333, 0.1086], ["Si", 0.1667, 1.0, 0.1086], ["Si", 0.3333, 0.3333, 0.1086], ["Si", 0.5, 0.6667, 0.1086], ["Si", 0.5, 0.1667, 0.1086], ["Si", 0.6667, 0.5, 0.1086], ["Si", 0.8333, 0.8333, 0.1086], ["Si", 0.6667, 1.0, 0.1086], ["Si", 0.8333, 0.3333, 0.1086], ["Si", 0.0, 0.6667, 0.1086], ["Si", 0.0, 0.1667, 0.1086], ["C", 0.1667, 0.6667, 0.1223], ["C", 0.3333, 0.0, 0.1223], ["C", 0.1667, 0.1667, 0.1223], ["C", 0.3333, 0.5, 0.1223], ["C", 0.5, 0.8333, 0.1223], ["C", 0.5, 0.3333, 0.1223], ["C", 0.6667, 0.6667, 0.1223], ["C", 0.8333, 0.0, 0.1223], ["C", 0.6667, 0.1667, 0.1223], ["C", 0.8333, 0.5, 0.1223], ["C", 0.0, 0.8333, 0.1223], ["C", 0.0, 0.3333, 0.1223], ["Si", 0.1667, 0.6667, 0.163], ["Si", 0.3333, 0.0, 0.163], ["Si", 0.1667, 0.1667, 0.163], ["Si", 0.3333, 0.5, 0.163], ["Si", 0.5, 0.8333, 0.163], ["Si", 0.5, 0.3333, 0.163], ["Si", 0.6667, 0.6667, 0.163], ["Si", 0.8333, 0.0, 0.163], ["Si", 0.6667, 0.1667, 0.163], ["Si", 0.8333, 0.5, 0.163], ["Si", 0.0, 0.8333, 0.163], ["Si", 0.0, 0.3333, 0.163], ["C", 1.0, 0.5, 0.1764], ["C", 0.1667, 0.8333, 0.1764], ["C", 0.0, 0.0, 0.1764], ["C", 0.1667, 0.3333, 0.1764], ["C", 0.3333, 0.6667, 0.1764], ["C", 0.3333, 0.1667, 0.1764], ["C", 0.5, 0.5, 0.1764], ["C", 0.6667, 0.8333, 0.1764], ["C", 0.5, 1.0, 0.1764], ["C", 0.6667, 0.3333, 0.1764], ["C", 0.8333, 0.6667, 0.1764], ["C", 0.8333, 0.1667, 0.1764], ["Si", 1.0, 0.5, 0.2173], ["Si", 0.1667, 0.8333, 0.2173], ["Si", 0.0, 0.0, 0.2173], ["Si", 0.1667, 0.3333, 0.2173], ["Si", 0.3333, 0.6667, 0.2173], ["Si", 0.3333, 0.1667, 0.2173], ["Si", 0.5, 0.5, 0.2173], ["Si", 0.6667, 0.8333, 0.2173], ["Si", 0.5, 1.0, 0.2173], ["Si", 0.6667, 0.3333, 0.2173], ["Si", 0.8333, 0.6667, 0.2173], ["Si", 0.8333, 0.1667, 0.2173], ["C", 0.1667, 0.6667, 0.2309], ["C", 0.3333, 0.0, 0.2309], ["C", 0.1667, 0.1667, 0.2309], ["C", 0.3333, 0.5, 0.2309], ["C", 0.5, 0.8333, 0.2309], ["C", 0.5, 0.3333, 0.2309], ["C", 0.6667, 0.6667, 0.2309], ["C", 0.8333, 0.0, 0.2309], ["C", 0.6667, 0.1667, 0.2309], ["C", 0.8333, 0.5, 0.2309], ["C", 0.0, 0.8333, 0.2309], ["C", 0.0, 0.3333, 0.2309], ["H", 0.1667, 0.6667, 0.254], ["H", 0.3333, 0.0, 0.254], ["H", 0.1667, 0.1667, 0.254], ["H", 0.3333, 0.5, 0.254], ["H", 0.5, 0.8333, 0.254], ["H", 0.5, 0.3333, 0.254], ["H", 0.6667, 0.6667, 0.254], ["H", 0.8333, 0.0, 0.254], ["H", 0.6667, 0.1667, 0.254], ["H", 0.8333, 0.5, 0.254], ["H", 0.0, 0.8333, 0.254], ["H", 0.0, 0.3333, 0.254], ["La", 0.608, 0.6196, 0.6634], ["O", 0.5675, 0.5873, 0.7197], ["O", 0.159, 0.8447, 0.9649], ["O", 0.5101, 0.9317, 0.8065], ["Tm", 0.4354, 0.6063, 0.9412], ["La", 0.3402, 0.5492, 0.7344], ["O", 0.0155, 0.495, 0.625], ["O", 0.0093, 0.2132, 0.6844], ["La", 0.2389, 0.4585, 0.8704], ["La", 0.2444, 0.1099, 0.7209], ["O", 0.507, 0.485, 0.9649], ["La", 0.5206, 0.9714, 0.72], ["La", 0.8685, 0.4115, 0.6619], ["O", 0.0722, 0.5123, 0.8342], ["O", 0.667, 0.8238, 0.6278], ["O", 0.51, 0.0014, 0.9632], ["O", 0.2932, 0.0923, 0.9075], ["O", 0.3146, 0.9662, 0.6872], ["La", 0.0177, 0.672, 0.8615], ["O", 0.8346, 0.606, 0.8221], ["La", 0.3032, 0.71, 0.802], ["La", 0.2329, 0.2843, 0.7948], ["O", 0.8187, 0.6525, 0.9658], ["O", 0.3401, 0.7631, 0.7462], ["La", 0.911, 0.4843, 0.7905], ["La", 0.7527, 0.0175, 0.7932], ["O", 0.0894, 0.7039, 0.909], ["La", 0.5081, 0.3081, 0.9318], ["O", 0.6743, 0.3309, 0.6265], ["O", 0.3226, 0.6822, 0.9649], ["O", 0.3299, 0.2733, 0.6817], ["O", 0.0087, 0.0197, 0.6285], ["La", 0.7125, 0.9891, 0.9326], ["O", 0.1758, 0.3586, 0.9641], ["O", 0.2559, 0.0799, 0.8014], ["La", 0.0977, 0.7023, 0.7314], ["O", 0.6281, 0.0945, 0.8969], ["Tm", 0.3204, 0.7952, 0.6566], ["La", 0.6257, 0.4081, 0.7309], ["La", 0.2939, 0.0739, 0.8578], ["O", 0.4454, 0.6427, 0.8422], ["O", 0.1912, 0.2458, 0.8486], ["La", 0.4906, 0.1934, 0.6599], ["O", 0.8317, 0.662, 0.629], ["O", 0.756, 0.2369, 0.7792], ["O", 0.3147, 0.1623, 0.6257], ["La", 0.0172, 0.8305, 0.6591], ["O", 0.7798, 0.0472, 0.8455], ["O", 0.4943, 0.8051, 0.6839], ["O", 0.369, 0.5438, 0.7828], ["O", 0.0145, 0.5306, 0.9673], ["La", 0.9639, 0.2289, 0.7341], ["Tm", 0.9696, 0.0771, 0.866], ["O", 0.9957, 0.9989, 0.9644], ["O", 0.9994, 0.1125, 0.7839], ["La", 0.9146, 0.3984, 0.9321], ["O", 0.4656, 0.4702, 0.6267], ["O", 0.7455, 0.9934, 0.7377], ["O", 0.8114, 0.4542, 0.8918], ["O", 0.8531, 0.1857, 0.6268], ["O", 0.8474, 0.1818, 0.9633], ["La", 0.9587, 0.7995, 0.9341], ["La", 0.604, 0.5857, 0.811], ["O", 0.5364, 0.204, 0.8415], ["O", 0.6833, 0.3351, 0.9634], ["O", 0.2876, 0.8418, 0.8551], ["La", 0.7622, 0.0117, 0.6625], ["O", 0.0794, 0.6593, 0.6805], ["O", 0.1058, 0.7299, 0.7857], ["O", 0.0606, 0.4686, 0.7464], ["La", 0.3212, 0.8708, 0.93], ["La", 0.521, 0.8777, 0.8618], ["O", 0.8424, 0.5831, 0.748], ["O", 0.7537, 0.7946, 0.7863], ["O", 0.6791, 0.4465, 0.6817], ["O", 0.4611, 0.149, 0.739], ["O", 0.5268, 0.3828, 0.7834], ["La", 0.4996, 0.1503, 0.7918], ["O", 0.9085, 0.9729, 0.9065], ["O", 0.489, 0.9899, 0.629], ["O", 0.4782, 0.7755, 0.9092], ["La", 0.1407, 0.1887, 0.9321], ["O", 0.3557, 0.423, 0.9101], ["O", 0.2127, 0.2935, 0.7425], ["La", 0.1829, 0.2725, 0.6482], ["O", 0.3322, 0.1773, 0.9642], ["O", 0.8186, 0.8278, 0.6826], ["La", 0.7894, 0.7968, 0.7335], ["O", 0.6373, 0.798, 0.9641], ["O", 0.0326, 0.918, 0.8491], ["La", 0.7528, 0.2631, 0.8629], ["O", 0.6848, 0.1652, 0.6864], ["O", 0.0134, 0.2795, 0.8933], ["O", 0.0436, 0.8972, 0.7356], ["O", 0.3274, 0.6478, 0.6268], ["La", 0.0131, 0.8786, 0.7978], ["O", 0.1779, 0.8306, 0.626]]}, "definitions": "The barrier for holes is the channel's valence edge less the insulator's, and that for electrons is the insulator's conduction edge less the channel's. By our own rule, the glass's valence edge passes over one filled level for every 20 anions, which in oxides usually puts it 0.2 to 0.7 eV under the highest, and with nitrogen can put it further. Its conduction edge passes over up to as many empty levels that are spread over fewer than ten atoms.", "notes_on_the_results": {"caveats": ["Half or more of this design's stacks partly crystallised, so its mean barriers aren't those of a wholly amorphous insulator."]}, "run_times": ["r²SCAN and HSE06 on the channel's crystal in our DFT code (8 atoms): 8 s on 16 vCPUs (Intel Xeon).", "melt, quench and vibrations of the glass with PET-MAD, 6 runs (95 atoms): 990 to 1,668 s each on 4 vCPUs (AMD EPYC, Intel Xeon).", "r²SCAN relaxation of the glass in our DFT code, 6 runs (95 atoms): 172 to 1,456 s each on 16 vCPUs (AMD EPYC, Intel Xeon).", "levels of the glass in our DFT code, once with HSE06 and twice with dielectric-dependent PBE0, 6 runs (95 atoms): 275 to 495 s each on 16 vCPUs (AMD EPYC, Intel Xeon).", "melt and quench of the insulator on the channel with PET-MAD, 10 runs (265 atoms): 951 to 2,254 s each on 16 vCPUs (AMD EPYC, Intel Xeon).", "r²SCAN relaxation of the stack in our DFT code, 10 runs (361 atoms): 263 to 1,034 s each on 16 vCPUs (AMD EPYC, Intel Xeon)."]}